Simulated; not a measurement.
{"series": "Core levels of the products of the adsorption of NO on the metals, nitrides and oxides that meet in selective deposition", "what_changes": "the surface", "about": "These values are gathered from the members' own records, and the series may have further members that aren't given here. A pair of members is compared in the methods that have both. The methods disagree on it if two put it in opposite orders, each by more than any stated margin, and it's otherwise too close to tell if one is within that margin. Signs are counted likewise. A percentage is null where the mean size is within the margin. Agreement between methods doesn't show that they're right.", "quantities": [{"quantity": "shift from the substrate's own line, of a surface atom that the species has changed, in eV", "methods_and_checks": ["Plane-wave PAW DFT in VASP 6.6.1, as the difference of total energies with and without a core hole, corrected on a surface for the hole's periodic images. Each functional takes the same structure, which r²SCAN+rVV10 in our DFT code relaxed, mostly from a learned potential's proposal. Each element's binding energies are tied to one measured line, so the functionals' agreement on their size shows little, and it's their changes between members that test them. The runs have a frozen core, and on our test molecules r²SCAN's 2p shifts of Al, Si, P and S were on average 6 to 7% larger than all-electron PySCF's, by up to 0.6 eV, and some metals' were off by as large a share or more. A small shift whose initial- and final-state parts nearly cancel can be off by a larger one. A member with unlike atoms of an element gives the sort that its note names. Unless the quantity names an element, that atom can be of another element from one member to the next, as the one that binds comes first. Outside metals each face has its own zero, its vacuum level, so a change of binding energy between faces includes that of their potentials, and spectra wouldn't show it as it stands. Members can differ in their site and coverage, and their own records have the known errors."], "members": [{"member": "bare W(110)", "note": "4f7/2 of surface W bonded to 10 W, and to N of the species; its sort is unchecked against measurements", "r²SCAN": 0.04, "RPBE": 0.01, "PBEsol": 0.01}, {"member": "Si(100)-(2×1), with one H on each dimer atom", "note": "2p3/2 of surface Si bonded to H and 2 Si, and to N of the species; its sort is unchecked against measurements", "r²SCAN": 0.85, "HSE06": 0.84, "PBEsol": 0.72}, {"member": "amorphous SiO₂ with 4.1 Si–CH₃ per nm²", "note": "2p3/2 of surface Si bonded to 3 O, and to O of the species; its sort is unchecked against measurements", "r²SCAN": 0.04, "HSE06": 0.06, "PBEsol": 0.08}], "agreement": {"margin": 0.1, "all methods": {"on_each_member's_sign": {"agree": 1, "disagree": 0, "too_close_to_tell": 2}, "on_each_pair's_order": {"agree": 2, "disagree": 0, "too_close_to_tell": 1}}, "PBEsol against r²SCAN": {"on_each_member's_sign": {"agree": 1, "disagree": 0, "too_close_to_tell": 2}, "on_each_pair's_order": {"agree": 2, "disagree": 0, "too_close_to_tell": 1}, "mean_difference": -0.04, "mean_absolute_difference_as_percent_of_the_mean_size": 21.5, "mean_absolute_difference_in_changes_between_members_as_percent_of_their_mean_size": 21.0}, "HSE06 against r²SCAN": {"on_each_member's_sign": {"agree": 1, "disagree": 0, "too_close_to_tell": 1}, "on_each_pair's_order": {"agree": 1, "disagree": 0}, "mean_difference": 0.005, "mean_absolute_difference_as_percent_of_the_mean_size": 3.4, "mean_absolute_difference_in_changes_between_members_as_percent_of_their_mean_size": 3.7}}}, {"quantity": "N 1s binding energy from the clean face's vacuum level, in eV", "methods_and_checks": ["Plane-wave PAW DFT in VASP 6.6.1, as the difference of total energies with and without a core hole, corrected on a surface for the hole's periodic images. Each functional takes the same structure, which r²SCAN+rVV10 in our DFT code relaxed, mostly from a learned potential's proposal. Each element's binding energies are tied to one measured line, so the functionals' agreement on their size shows little, and it's their changes between members that test them. The runs have a frozen core, and on our test molecules r²SCAN's 2p shifts of Al, Si, P and S were on average 6 to 7% larger than all-electron PySCF's, by up to 0.6 eV, and some metals' were off by as large a share or more. A small shift whose initial- and final-state parts nearly cancel can be off by a larger one. A member with unlike atoms of an element gives the sort that its note names. Unless the quantity names an element, that atom can be of another element from one member to the next, as the one that binds comes first. Outside metals each face has its own zero, its vacuum level, so a change of binding energy between faces includes that of their potentials, and spectra wouldn't show it as it stands. Members can differ in their site and coverage, and their own records have the known errors."], "members": [{"member": "Si(100)-(2×1), with one H on each dimer atom", "note": "1s of N in NO, bonded to O, and to 2 Si of the surface; its own record has a doubt; its sort is unchecked against measurements. Its energy was slow to settle, probably as electrons drifted into a level that the hole pulls down, so every functional's value may include some or all of that transfer.", "r²SCAN": 403.82, "HSE06": 403.99, "PBEsol": 403.84}, {"member": "amorphous SiO₂ with 4.1 Si–CH₃ per nm²", "note": "1s of N in NO, bonded to O, and to C of the surface; its own record has a doubt; its sort is unchecked against measurements. Its energy was slow to settle, probably as electrons drifted into a level that the hole pulls down, so every functional's value may include some or all of that transfer.", "HSE06": 406.19, "PBEsol": 405.7}]}, {"quantity": "O 1s binding energy from the clean face's vacuum level, in eV", "methods_and_checks": ["Plane-wave PAW DFT in VASP 6.6.1, as the difference of total energies with and without a core hole, corrected on a surface for the hole's periodic images. Each functional takes the same structure, which r²SCAN+rVV10 in our DFT code relaxed, mostly from a learned potential's proposal. Each element's binding energies are tied to one measured line, so the functionals' agreement on their size shows little, and it's their changes between members that test them. The runs have a frozen core, and on our test molecules r²SCAN's 2p shifts of Al, Si, P and S were on average 6 to 7% larger than all-electron PySCF's, by up to 0.6 eV, and some metals' were off by as large a share or more. A small shift whose initial- and final-state parts nearly cancel can be off by a larger one. A member with unlike atoms of an element gives the sort that its note names. Unless the quantity names an element, that atom can be of another element from one member to the next, as the one that binds comes first. Outside metals each face has its own zero, its vacuum level, so a change of binding energy between faces includes that of their potentials, and spectra wouldn't show it as it stands. Members can differ in their site and coverage, and their own records have the known errors."], "members": [{"member": "Si(100)-(2×1), with one H on each dimer atom", "note": "1s of O in NO, bonded to N; its own record has a doubt; its sort is unchecked against measurements. Its energy was slow to settle, probably as electrons drifted into a level that the hole pulls down, so every functional's value may include some or all of that transfer.", "r²SCAN": 534.87, "HSE06": 534.96, "PBEsol": 534.83}, {"member": "amorphous SiO₂ with 4.1 Si–CH₃ per nm²", "note": "1s of O in NO, bonded to N, and to Si of the surface; its sort is unchecked against measurements", "r²SCAN": 538.28, "HSE06": 538.29, "PBEsol": 538.36}], "agreement": {"margin": 0.1, "all methods": {"on_each_member's_sign": {"agree": 2, "disagree": 0}, "on_each_pair's_order": {"agree": 1, "disagree": 0}}, "HSE06 against r²SCAN": {"on_each_member's_sign": {"agree": 2, "disagree": 0}, "on_each_pair's_order": {"agree": 1, "disagree": 0}, "mean_difference": 0.05, "mean_absolute_difference_as_percent_of_the_mean_size": 0.0, "mean_absolute_difference_in_changes_between_members_as_percent_of_their_mean_size": 2.3}, "PBEsol against r²SCAN": {"on_each_member's_sign": {"agree": 2, "disagree": 0}, "on_each_pair's_order": {"agree": 1, "disagree": 0}, "mean_difference": 0.02, "mean_absolute_difference_as_percent_of_the_mean_size": 0.0, "mean_absolute_difference_in_changes_between_members_as_percent_of_their_mean_size": 3.5}}}]}